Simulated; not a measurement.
{"formula": "KNdS2", "space_group": "R-3m", "property": "point defect", "of": {"defect": "Co on Nd's site"}, "method": {"name": "DD-RSH-CAM supercell at one k-point, with the atoms held where r²SCAN+rVV10 left them after a search in PBEsol, and corrected for its size", "program": "VASP 6.6.1, with our DFT code for the band gap and the permittivities, and pydefect 0.10.1 for the correction", "known_error": "Only four levels of V to Ni in semiconductors were checked, which were 0.5 eV from measured ones on average and up to 1.2."}, "notes": ["Charges from +4 to −4 were calculated, in a supercell of 48 atoms whose images lie 11.3 Å apart. There, at one mean-value k-point, away from Γ, VASP relaxed 54 defect structures with PBEsol, and then, with r²SCAN+rVV10, the best at each charge that the defect held. A relaxation stops, often at its first step in the second functional, once it is predicted to gain under 4 meV more in the first or 8 meV in the second, and that gain is counted. One that runs out of steps may have up to 50 meV left. The size correction (after Kumagai and Oba) uses a static permittivity of 7.2 to 14.5 by axis.", "Where Co has a partly filled d or f shell, its levels are less sure, since its structures and spins come from semilocal functionals, and a hybrid too can misplace such a shell.", "No charge more positive than +4 was calculated, though it may reach one, so a level may be missing. An electron that might trap itself beside it wasn't sought. Only the nearest neighbours are listed, so longer bonds may be left out.", "The remaining notes are on the crystal's structure and ground state.", "Nd is calculated as trivalent, with its 4f electrons held in the core, so their moment and levels are left out. Its PAW file is pslibrary's, regenerated with an added f projector that was set by agreement with VASP.", "The gap in r²SCAN+rVV10 is usually too narrow, but the 4f levels that are left out, above all Pr's and Tb's, can really lie inside a wide gap, and make the real one narrower still."], "caution": "Some of these results are doubtful; see the notes after them.", "structure": {"cell": {"a": 4.17, "c": 21.857}, "sites": [["K", "3a", 0, 0, 0], ["Nd", "3b", 0, 0, 0.5], ["S", "6c", 0, 0, 0.237]], "relaxed_in": "r²SCAN+rVV10", "starting_structure": "a measured one from the Crystallography Open Database"}, "values": {"host_band_gap_eV": 3.87, "stable_charges": [4, 2, -1], "further_charges_may_be_stable": true, "transition_levels": [{"charges": "+4/+2", "above_valence_band_eV": 0.89, "below_conduction_band_eV": 2.98}, {"charges": "+2/-1", "above_valence_band_eV": 1.01, "below_conduction_band_eV": 2.86}]}, "ground_state": {"method": "r²SCAN+rVV10", "program": "our DFT code", "energy_above_hull_meV_per_atom": 0, "magnetic_order_without_4f_moments": "none"}, "notes_on_the_results": {"notes": ["VASP then ran DD-RSH-CAM on eight of the defect's structures and on the perfect cell, with the atoms held. Those are the states that were stable in r²SCAN or might become so, with any other spin that lay lowest in PBEsol but that neither of the two could hold, and the hybrid hasn't tested any other charge. The valence-band top is the perfect cell's highest level, moved by r²SCAN's step from its k-point to the true top, and the gap of 3.9 eV is DD-RSH-CAM's by our DFT code. The 4f electrons of Nd are held in the core, so any band edge, level or trapping that they would bring is left out. DD-RSH-CAM's share of exact exchange falls from 100% at short range to 22% at long range, which is the inverse of the crystal's electronic permittivity, and is half way between at 0.4 Å.", "As the Fermi level rises through the gap, the defect's charge goes from +4 to +2, then −1. (+4/+2) lies 0.89 eV above the valence-band top and 2.98 eV below the conduction-band bottom. It takes more than one electron at once (negative U), and there the charge +3 lies 0.18 eV higher. (+2/−1) lies 1.01 eV above the valence-band top and 2.86 eV below the conduction-band bottom. It takes more than one electron at once (negative U), and there the charge +1 lies 1.03 eV higher and 0 lies 0.31 eV higher.", "Counting from the valence-band top, the study from r²SCAN+rVV10's energies, in HSE06's gap of 3.1 eV, has (+4/+3) at 0.47 eV; (+3/+2) at 0.55 eV; (+2/+1) at 0.62 eV; (+1/0) at 0.85 eV; (0/−1) at 0.98 eV; (−1/−2) at 2.46 eV. That puts (+4/+3) 2.66 eV, (+3/+2) 2.58 eV, (+2/+1) 2.51 eV, (+1/0) 2.28 eV, (0/−1) 2.15 eV and (−1/−2) 0.67 eV below HSE06's conduction-band bottom.", "At a charge of −1, with three unpaired electrons and 98% of the atoms' spin on one Co, it has 3 S at 2.34 Å, where Nd had 6 S at 2.86 Å (of which 3 S are now 3.41 to 3.51 Å away), and lies 0.8 Å off the site. At a charge of +2, with four unpaired electrons and 83% of the atoms' spin on one Co, it has 6 S at 2.21 to 2.82 Å, where Nd had 6 S at 2.86 Å, and lies 0.6 Å off the site, and 2 S atoms have moved 0.9 to 1.0 Å towards the defect's site, and two S have formed a bond of 2.12 Å. At a charge of +4, with four unpaired electrons and 85% of the atoms' spin on one Co, it has 4 S at 2.16 to 2.26 Å, where Nd had 6 S at 2.86 Å (of which 2 S are now 3.43 to 3.46 Å away), and lies 1.2 Å off the site, and one S atom has moved 2.3 Å towards the defect's site, and two S have formed a bond of 2.09 Å.", "In DD-RSH-CAM some of the charge is in a band at a charge of −4, so that state is left out.", "At a charge of +3, DD-RSH-CAM leaves a force of 2.0 eV/Å, net of any in the perfect cell, on an atom of a localised state that misses being stable by 0.18 eV, so that state might gain up to some tenths of an eV by relaxing.", "In r²SCAN another spin lay about as low at a charge of +3 and 0. The hybrid may not have been run with that spin, so such a charge may be more stable than it seems here.", "The remaining notes are on the crystal's structure and ground state.", "Learned potentials relaxed some other structures of this formula and put them higher, and DFT didn't calculate them, so one may still be lower."]}, "run_times": {"this_property": ["Our DFT code, r²SCAN DFPT permittivity and Born charges with their ground state (4 atoms, 108 k-points, 144-point k-mesh for the field's response in a reduced basis, 400-point k-mesh for the sum of the electric susceptibility): 47 s on 4 vCPUs (AMD EPYC).", "Our DFT code, RPA@r²SCAN dielectric matrix at one q-point with its ground state (4 atoms, 4 k-points, 985 empty bands, 150 eV screening cutoff): 8 s on 16 vCPUs (Intel Xeon).", "Our DFT code, DD-RSH-CAM single point (4 atoms, 108 k-points): 18 s on 16 vCPUs (Intel Xeon).", "Our DFT code, r²SCAN single point, 2 runs (4 atoms): 9 s (108 k-points) and 13 s (392 k-points) on 4 vCPUs (Intel Xeon).", "Our DFT code, r²SCAN single point with band energies, 3 runs (4 atoms): from 6 s (108 k-points, bands at 8 k-points) to 12 s (196 k-points, bands at 4 k-points) on 4 vCPUs (Intel Xeon), summing to 28 s.", "Our DFT code, HSE06 single point (4 atoms, 108 k-points): 22 s on 16 vCPUs (Intel Xeon).", "Our DFT code, r²SCAN DFPT Γ-point phonons, permittivity and Born charges with their ground state (4 atoms, 108 k-points, 144-point k-mesh for the field's response in a reduced basis, 400-point k-mesh for the sum of the electric susceptibility): 4.4 min on 4 vCPUs (Intel Xeon).", "pydefect, finite-size charge corrections, 69 runs: 2 to 3 s each on 4 vCPUs, summing to 2.7 min.", "Its runs, timed or not, include those on the perfect crystal, and the semilocal search for the defect's structures."]}}